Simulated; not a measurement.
{"formula": "TlHg2InBr8", "space_group": "P-1", "property": "electric field gradients and quadrupole couplings", "method": {"name": "r²SCAN+rVV10", "program": "dft", "known_error": "These runs use's own PAW data, which differ from the ground state's."}, "notes": ["The gradients are for atoms at rest. Vzz is the tensor's principal value of largest size. A coupling is the size of eQVzz/h, for the isotope's tabulated quadrupole moment Q (Stone, IAEA, INDC(NDS)-0833, 2021). A site's number counts its element's sites in the structure's order.", "Spin–orbit coupling is left out, which can move the gradients at and beside Tl, Hg and In. In our tests it moved some heavy elements' by next to nothing, and Bi's in Bi₂Se₃ by over half.", "We haven't compared a gradient at Tl and Hg with measurement, so the known error doesn't cover it.", "The remaining notes are on the crystal's structure and ground state.", "Without spin–orbit coupling, the gap in r²SCAN+rVV10 of a halide of Tl or Pb is typically about 10% too narrow."], "caution": "Some of these results are doubtful; see the notes after them.", "values": {"sites": {"Tl": {"Vzz_1e21_V_per_m2": -10.6, "asymmetry": 0.48}, "Hg": {"Vzz_1e21_V_per_m2": -33.3, "asymmetry": 0.56, "Vzz_axis": "towards a neighbouring Br", "isotope": "201Hg", "quadrupole_coupling_size_MHz": 312, "highest_NQR_line_MHz": 164}, "In": {"Vzz_1e21_V_per_m2": -10.2, "asymmetry": 0.06, "isotope": "115In", "quadrupole_coupling_size_MHz": 190, "highest_NQR_line_MHz": 31.7}, "Br1": {"Vzz_1e21_V_per_m2": -19.6, "asymmetry": 0.83, "isotope": "79Br", "quadrupole_coupling_size_MHz": 146, "highest_NQR_line_MHz": 81.1}, "Br2": {"Vzz_1e21_V_per_m2": 27.5, "asymmetry": 0.26, "isotope": "79Br", "quadrupole_coupling_size_MHz": 205, "highest_NQR_line_MHz": 104}, "Br3": {"Vzz_1e21_V_per_m2": -32.2, "asymmetry": 0.91, "isotope": "79Br", "quadrupole_coupling_size_MHz": 240, "highest_NQR_line_MHz": 136}, "Br4": {"Vzz_1e21_V_per_m2": 38.1, "asymmetry": 0.17, "isotope": "79Br", "quadrupole_coupling_size_MHz": 284, "highest_NQR_line_MHz": 143}}}, "structure": {"cell": {"a": 6.727, "b": 6.934, "c": 9.18, "alpha": 112.61, "beta": 92.18, "gamma": 99.66}, "sites": [["Tl", "1a", 0, 0, 0], ["Hg", "2i", 0.4972, 0.2461, 0.7887], ["In", "1b", 0, 0, 0.5], ["Br", "2i", 0.081, 0.7082, 0.2166], ["Br", "2i", 0.164, 0.81, 0.6545], ["Br", "2i", 0.3668, 0.2542, 0.5255], ["Br", "2i", 0.4772, 0.2737, 0.0717]], "relaxed_in": "r²SCAN+rVV10", "starting_structure": "a calculated one from the Alexandria database"}, "ground_state": {"method": "r²SCAN+rVV10", "program": "dft", "energy_above_hull_meV_per_atom": 42, "magnetic_order": "none"}, "notes_on_the_results": {"notes": ["Where the asymmetry is near 1, Vzz's sign and axis say little.", "The remaining notes are on the crystal's structure and ground state.", "The crystal's relaxation moved far from the starting structure."]}, "run_times": {"this_property": ["r²SCAN+rVV10 single point with electric field gradients (12 atoms, 120 k-points): 37 s on 4 vCPUs (Intel Xeon)."]}}